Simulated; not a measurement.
{"material": "amorphous Fe₇₈Co₁₂Zr₁₀", "nominal_atomic_percent": {"Co": 12.0, "Fe": 78.0, "Zr": 10.0}, "how_its_cells_were_made": "The learned potential PET-OMat-S 1.0 cooled 4 melts of about 100 atoms (starting temperature 1600 to 2000 K) at 12 to 46 K/ps, with its pressure corrected to DFT's, to 45% of their starting temperature, and then to 300 K in a few ps. VASP, in r²SCAN at one k-point, with collinear spin from a ferromagnetic start, then relaxed each glass's atoms and volume at 0 K. So fast a quench leaves more disorder than a real glass has, and the composition may really crystallise or unmix.", "cell": "Number 4 of 4. One cell's values scatter about the glass's.", "atoms_in_the_cell": {"Co": 12, "Fe": 78, "Zr": 10}, "structure": {"method": "A learned potential's quench, relaxed in r²SCAN by VASP.", "cubic_cell_side_angstrom": 10.901, "positions_angstrom": {"Co": [[0.81, 1.73, 0.92], [8.2, 1.1, 5.68], [6.09, 9.58, 8.03], [10.57, 9.88, 8.32], [2.04, 1.26, 3.62], [2.16, 6.02, 2.16], [1.87, 10.28, 7.82], [3.24, 6.55, 6.86], [8.18, 6.16, 9.4], [0.79, 4.31, 1.39], [4.44, 5.5, 2.1], [0.83, 5.34, 5.97]], "Fe": [[2.76, 9.77, 3.69], [6.98, 9.66, 5.98], [5.71, 6.51, 4.07], [8.78, 2.71, 7.2], [9.67, 9.12, 1.75], [5.07, 8.85, 10.22], [9.92, 5.36, 0.19], [4.56, 0.43, 0.17], [2.23, 0.71, 9.79], [9.26, 4.8, 2.57], [10.64, 5.94, 8.74], [8.44, 9.94, 3.81], [2.81, 3.54, 2.64], [5.78, 9.04, 3.75], [4.98, 4.76, 6.04], [9.94, 6.25, 4.57], [4.19, 9.4, 1.67], [0.3, 3.61, 7.49], [4.47, 2.54, 7.31], [7.97, 2.0, 9.49], [6.84, 5.23, 2.21], [3.01, 2.42, 0.48], [2.66, 2.98, 8.95], [8.57, 8.32, 7.87], [4.33, 4.78, 8.51], [1.62, 8.01, 8.69], [10.57, 1.24, 6.61], [3.71, 7.58, 3.23], [1.56, 8.53, 1.81], [2.11, 1.58, 7.06], [9.06, 5.6, 7.04], [5.28, 3.43, 1.17], [3.87, 8.87, 7.92], [7.54, 4.13, 0.14], [10.04, 0.93, 4.28], [2.47, 0.09, 1.4], [8.85, 10.51, 10.34], [1.37, 6.41, 10.78], [2.67, 9.26, 10.41], [5.18, 2.51, 9.79], [7.36, 8.39, 10.01], [2.42, 8.67, 5.9], [5.86, 7.5, 1.64], [3.17, 5.29, 4.49], [3.29, 4.78, 10.86], [1.49, 7.14, 4.25], [6.52, 0.38, 4.33], [10.66, 6.78, 2.14], [8.09, 6.78, 0.84], [9.41, 0.7, 1.51], [6.96, 1.64, 0.64], [8.1, 7.44, 3.14], [0.78, 3.93, 10.06], [6.1, 2.51, 5.45], [3.63, 2.68, 4.95], [1.98, 5.4, 8.52], [10.56, 8.71, 4.04], [0.45, 10.65, 2.71], [4.6, 7.98, 5.59], [2.68, 4.06, 6.67], [9.78, 3.56, 5.06], [1.15, 2.8, 5.12], [9.3, 4.0, 9.16], [9.54, 9.93, 6.0], [3.67, 6.94, 9.33], [9.58, 2.93, 0.62], [0.73, 4.82, 3.67], [6.43, 1.15, 7.49], [10.79, 2.64, 2.85], [5.76, 5.88, 10.5], [1.08, 10.66, 5.37], [0.38, 10.34, 0.15], [8.3, 7.74, 5.51], [3.58, 7.26, 0.73], [4.24, 0.37, 8.65], [8.46, 0.0, 7.96], [6.54, 0.04, 9.79], [5.26, 3.93, 3.63]], "Zr": [[10.65, 1.52, 9.24], [7.54, 4.98, 4.95], [10.19, 8.03, 10.28], [6.77, 4.02, 8.1], [4.69, 1.18, 2.75], [6.12, 6.98, 7.64], [4.23, 10.89, 5.87], [6.97, 9.95, 1.48], [0.07, 7.76, 6.66], [7.8, 2.47, 3.0]]}}, "density": {"method": "The volume that VASP's r²SCAN gave after the learned potential's quench.", "known_error": "Against 31 measured amorphous metals it was 3% high on average, and its root-mean-square error in a change was 9%.", "g_per_cm3": 7.66}}